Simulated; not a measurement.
{"series": "Knocking atoms off bare Ru(10-10), then modified (added O: 12 in the cell, or 13.1 per nm²), along the normal", "what_changes": "the kicked atoms", "about": "These values are gathered from the members' own records, and the series may have further members that aren't given here. A pair of members is compared in the methods that have both. The methods disagree on it if two put it in opposite orders, each by more than any stated margin, and it's otherwise too close to tell if one is within that margin. Signs are counted likewise. A percentage is null where the mean size is within the margin. Agreement between methods doesn't show that they're right.", "quantities": [{"quantity": "the least kick that takes it off, in eV", "methods_and_checks": ["Molecular dynamics in r²SCAN in VASP, on few k-points, with each threshold found to within 3%. Where surfaces are compared, each has one site, chosen for its few bonds to the host, and beside a foreign atom if any is. It needn't be the easiest site. A group's atoms all get the same velocity, and the threshold for a recoil of just one of them could be quite different. A sample was searched again in other functionals. Three thresholds in r²SCAN were checked against electron-beam damage. A threshold's largest part is the energy to free an atom, which was checked by 24 elements' cohesive energies, without zero-point or spin–orbit terms. In r²SCAN those are a mean of 0.36 eV (6%) off, and the differences between elements 0.51 eV (25%), of which 94% have the right sign. The three thresholds meet the marks that were set beforehand, but those differences miss theirs, of 20%, so a comparison between elemental solids is rough."], "members": [{"member": "O from atom 44, with 2 bonds to Ru", "r²SCAN": 4.92}, {"member": "Ru from atom 27, with 11 bonds to O and Ru", "note": "It probably has to squeeze past another atom.", "r²SCAN": 10.3}, {"member": "RuO from atom 27, with 12 bonds to O and Ru", "note": "It probably has to squeeze past another atom.", "r²SCAN": 10.5}]}, {"quantity": "the frozen removal energy, in eV", "methods_and_checks": ["In VASP, on few k-points. The energy to take the kicked atoms far away with every atom frozen, theirs and the slab's, as single points on the r²SCAN structure. The slab and the free atoms are each neutral, and each the lowest that a few starting spins led to. The other methods start from r²SCAN's electronic states, and only rVV10 has long-range dispersion. Nothing relaxes, so it's more than a desorption energy. It can't be measured."], "members": [{"member": "O from atom 44, with 2 bonds to Ru", "r²SCAN": 4.79, "r²SCAN+rVV10": 4.92, "PBEsol": 5.62, "RPBE": 4.55}, {"member": "Ru from atom 27, with 11 bonds to O and Ru", "r²SCAN": 9.01, "r²SCAN+rVV10": 9.44, "PBEsol": 10.57, "RPBE": 7.91}, {"member": "RuO from atom 27, with 12 bonds to O and Ru", "r²SCAN": 9.17, "r²SCAN+rVV10": 9.73, "PBEsol": 10.55, "RPBE": 7.54}], "agreement": {"margin": 0.1, "all methods": {"on_each_member's_sign": {"agree": 3, "disagree": 0}, "on_each_pair's_order": {"agree": 2, "disagree": 1}}, "r²SCAN+rVV10 against r²SCAN": {"on_each_member's_sign": {"agree": 3, "disagree": 0}, "on_each_pair's_order": {"agree": 3, "disagree": 0}, "mean_difference": 0.373, "mean_absolute_difference_as_percent_of_the_mean_size": 4.9, "mean_absolute_difference_in_changes_between_members_as_percent_of_their_mean_size": 9.8}, "PBEsol against r²SCAN": {"on_each_member's_sign": {"agree": 3, "disagree": 0}, "on_each_pair's_order": {"agree": 2, "disagree": 0, "too_close_to_tell": 1}, "mean_difference": 1.26, "mean_absolute_difference_as_percent_of_the_mean_size": 16.4, "mean_absolute_difference_in_changes_between_members_as_percent_of_their_mean_size": 16.7}, "RPBE against r²SCAN": {"on_each_member's_sign": {"agree": 3, "disagree": 0}, "on_each_pair's_order": {"agree": 2, "disagree": 1}, "mean_difference": -0.99, "mean_absolute_difference_as_percent_of_the_mean_size": 12.9, "mean_absolute_difference_in_changes_between_members_as_percent_of_their_mean_size": 31.7}}}]}